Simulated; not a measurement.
{"formula": "Ta4N5", "space_group": "I4/m", "property": "dilute substitutional solute", "of": {"solute": "Sr", "on_the_site_of": "Ta"}, "method": {"name": "r²SCAN supercell, relaxed in a fixed cell and corrected for its strain", "program": "dft", "known_error": "In pure non-magnetic metals, plain r²SCAN missed 22 measured heats of solution by 0.13 eV on average and up to 0.5, 32 changes of volume by 0.6 Å³ and up to 3.8, with transition metals' the worst, and 18 bindings with a vacancy by 0.07 eV and up to 0.2, and all three heats at saturation were 0.3 to 0.7 eV too high; no compound was checked."}, "notes": ["One atom of Sr took the place of one of Ta in a supercell of 72 atoms that repeats every 9.7 Å, and the atoms were relaxed in the fixed cell.", "The values leave out spin–orbit coupling."], "values": {"replaces": "Ta", "heat_of_solution_from_its_element_eV": 1.52, "chemical_potential_of_the_replaced_atom_for_that_heat_from_its_element_eV": -1.7, "heat_of_solution_at_saturation_eV": 3.21, "change_of_volume_Å3_per_solute_atom": 10.6}, "structure": {"cell": {"a": 6.862, "c": 4.267}, "sites": [["Ta", "8h", 0.1055, 0.2832, 0], ["N", "2a", 0, 0, 0], ["N", "8h", 0.1915, 0.5916, 0]], "relaxed_in": "r²SCAN", "starting_structure": "a calculated one from the Materials Project"}, "ground_state": {"method": "r²SCAN", "program": "dft", "energy_above_hull_meV_per_atom": 52, "magnetic_order": "none"}, "notes_on_the_results": {"notes": ["Its heat of solution on Ta is 1.52 eV, counted from fcc Sr (space group Fm-3m, ferromagnetic in r²SCAN, unlike the real metal; the moments lower that metal by about 8 meV per Sr atom). By these energies the host lies above a mixture of other phases, and so can't grow in equilibrium. The conditions that those would set stand in for its growth, with a chemical potential, counted from the element at 0 K, of −1.70 eV for Ta. Those conditions are richer in its gas than 1 bar at 1000 K, so that limit isn't kept here. At saturation the heat on Ta is 3.21 eV, with chemical potentials, counted from the elements at 0 K, of −1.69 eV for Sr and −1.70 eV for Ta, in equilibrium with solid TaN from the Materials Project, solid Ta₃N₅ from the Materials Project and solid Sr₂TaN₃ from the Materials Project. The higher the heat at saturation, the less dissolves there. The other elements' sites weren't calculated, and may be cheaper. The host lies 52 meV per atom above its competing phases of other formulas, and is taken as level with them for the chemical potentials, which is a convention: setting them by the host and some of those phases could move a heat by many times that much.", "Relaxing moves the nearest atoms: 6 N by 0.17 Å outwards on average. The Sr ends 0.07 Å off the site, and as nearest neighbours has 6 N at 2.30 to 2.38 Å. By the cell's stress and the host's bulk modulus, each atom of Sr would swell the crystal by 10.6 Å³, or 95% of a mean atom's volume. For the fixed cell's strain, 0.10 eV has been taken off its energy there. For a large misfit, larger cells changed the heats by up to 0.2 eV in our three tests, and may change them by more. This state has no moments, and no run started with one on the solute.", "No site between the atoms was calculated. The cell was relaxed again after the Sr had been pushed 0.3 Å off its place, so that no symmetry could hold it. That gained no more than 0.02 eV. A lower form may still have been missed. Zero-point motion and the entropy of vibrations are left out."]}, "run_times": {"this_property": ["Choice of a supercell: 4 s on 16 vCPUs (AMD EPYC).", "r²SCAN single point (9 atoms, 1,600 k-points): 30 s on 16 vCPUs (AMD EPYC).", "r²SCAN single point, 4 runs: from 19 s (9 atoms, 1,600 k-points) to 2.8 min (72 atoms, 200 k-points) on 16 vCPUs (AMD EPYC), summing to 4.7 min.", "r²SCAN relaxation in a fixed cell, 3 runs (72 atoms, 3×3×3 k-mesh): from 58 s (7 steps) to 1.9 min (8 steps) on 16 vCPUs (AMD EPYC), summing to 4.0 min.", "Together these used 2.5 vCPU-hours.", "Its runs, timed or not, include those on the perfect crystal, but not any shared ones behind its elements' energies and its competing phases."]}}